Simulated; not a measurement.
{"formula": "Ba3Mn2TaO9", "space_group": "C2/m", "property": "orbital make-up of the electronic states", "method": {"name": "r²SCAN+U (U = 1.7 eV on Mn), with Löwdin's projections of the states", "program": "our DFT code", "known_error": "In our tests on eleven compounds of Cr to Ni, VASP's U, which acts on other orbitals than our DFT code's, gave the d states 1 to 9 points more of the valence edge, in one made the lowest empty state another band's, and moved the d states' centre up by up to 0.4 eV and the anion's p down by up to 0.6 in the five where those were compared, while another choice of orbitals often changes a share by 10 to 60% of itself."}, "notes": ["Our DFT code projects the states on free atoms' orbitals, made orthogonal by Löwdin's method, and our own script averages over energy, so counts and shares are approximate.", "A shell's centre is the mean energy of the middle 80% of its filled states, over all its element's atoms, and its marks are the means around their 10% and 90% points. Its count includes its share of the bonds, so a formally empty shell has one too.", "What a shell has below the lowest energy that is counted, as in the 2s bands of N, O and F, is left out, so its count can be short.", "Energies are from the valence-band top, and states are counted down to −12 eV, or −17 for Ba 5p. A shell may have gaps between its marks, so its centre is a mean and needn't be a level. Weight in a distant band can pull a mark far out, and the centre too.", "The U lowers the filled states of the shell that it acts on and raises the empty ones, so these figures depend on its size.", "The shares of the highest filled and the lowest empty state are means over any states that are degenerate with them. Those within 0.3 eV can differ, since a flatter band nearby can outweigh that state.", "The rest of the states lies in shells that aren't named, such as most elements' outer s, or in no orbital, as between the atoms. Most metals' empty p shells aren't projected on, so their neighbours' counts and shares take in part of that weight.", "The empty d shell of Ba is projected on for the shares, and not for the counts.", "The d shell of Ba is wide enough to take in part of the neighbours' states, so its weight in the filled states can be too high.", "These states are calculated without spin–orbit coupling, which would split Ba 5p and Ta 5d.", "The remaining notes are on the crystal's structure and ground state.", "In our tests on oxides, the gap in r²SCAN with a U missed measured ones by 0.5 eV on average, and was about as often too wide as too narrow.", "r²SCAN+U can choose the wrong magnetic order, or give one to a crystal that really has none."], "caution": "The crystal's structure or ground state is in some doubt; see the notes after the results.", "values": {"filled_shells": {"Ba 5p": {"electrons_per_atom": 5.9, "centre_eV": -10.61, "lower_mark_eV": -11.0, "upper_mark_eV": -8.6}, "Mn 3d": {"electrons_per_atom": 4.9, "centre_eV": -4.09, "lower_mark_eV": -5.4, "upper_mark_eV": -1.2}, "Ta 5d": {"electrons_per_atom": 2.5, "centre_eV": -4.17, "lower_mark_eV": -6.6, "upper_mark_eV": -2.8}, "O 2p": {"electrons_per_atom": 5.1, "centre_eV": -2.68, "lower_mark_eV": -5.2, "upper_mark_eV": -1.0}}, "shares_within_0.3_eV_of_the_valence_band_top_percent": {"O 2p": 53, "Mn 3d": 40, "Ta 5d": 1, "the rest": 6}, "shares_within_0.3_eV_of_the_conduction_band_bottom_percent": {"Mn 3d": 51, "O 2p": 38, "Ta 5d": 3, "the rest": 7}, "shares_of_the_highest_filled_state_percent": {"O 2p": 56, "Mn 3d": 39, "the rest": 5}, "shares_of_the_lowest_empty_state_percent": {"Mn 3d": 67, "O 2p": 19, "Ta 5d": 6, "Ba 5d": 1, "the rest": 8}}, "structure": {"cell": {"a": 9.983, "b": 5.57, "c": 6.957, "beta": 92.72}, "sites": [["Ba", "2a", 0, 0, 0], ["Ba", "4i", 0.3324, 0, 0.674], ["Mn", "4i", 0.3347, 0, 0.1586], ["Ta", "2c", 0, 0, 0.5], ["O", "2b", 0, 0.5, 0], ["O", "4e", 0.25, 0.25, 0], ["O", "4i", 0.1589, 0, 0.3418], ["O", "8j", 0.0849, 0.2543, 0.6698]], "relaxed_in": "r²SCAN+U (U = 1.7 eV on Mn)", "starting_structure": "a calculated one from the Alexandria database"}, "ground_state": {"method": "r²SCAN+U", "program": "our DFT code", "energy_above_hull_meV_per_atom": 36, "magnetic_order": "antiferromagnetic"}, "notes_on_the_results": {"notes": ["The highest energy at which Ba 5p holds most of the states is −10.17 eV, and the next band begins 3.95 eV above that.", "The remaining notes are on the crystal's structure and ground state.", "The crystal's relaxation began in space group P-3m1 with 15 atoms in the primitive cell, and didn't keep that symmetry.", "Against the structure on which the magnetic orders were first compared, the lowest one's relaxation strains the crystal by up to 3.4% and shifts atoms by up to 0.09 Å."]}, "run_times": {"this_property": ["Our DFT code, r²SCAN+U single point with density of states, 2 runs (30 atoms, 60 k-points, 480-point k-mesh for the density of states, spin-polarised): 3.4 to 3.7 min each on 16 vCPUs (AMD EPYC).", "Of these, the runs added for the analysis of the shells (methods run: r²SCAN+U) used 59 vCPU-minutes.", "Of these, the runs added for the analysis of the band edges (methods run: r²SCAN+U) used 54 vCPU-minutes.", "A calculation may also rest on runs that weren't added for it."]}}